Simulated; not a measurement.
{"formula": "TiNbP", "space_group": "Pnma", "property": "optical response and colour of a metal", "method": {"name": "r²SCAN", "program": "dft", "known_error": "In our tests on 21 metals, its reflectance near 633 nm missed the measured one by 4 percentage points in the median, but by 19 to 28 in copper, TiN and AuAl₂, and in an earlier test by 38 in VN."}, "notes": ["The spectrum is that of independent particles, without local fields or spin–orbit coupling. The free electrons' damping isn't calculated, but taken as 0.1 eV. The transitions between bands are smeared by 0.1 eV, and their lifetimes, which would smooth peaks and dips, are left out.", "A reflectance is a flat surface's at normal incidence, and the colour is that of its mirror reflection in daylight. They and ε are means over polarisations. The film is free-standing and has that mean ε, and the sunlight is AM1.5G. The sphere is far smaller than the wavelength, and a value for a range is a mean over photon energy.", "The lowest plasmon is taken as the first energy at which ε₁ rises through zero with an ε₂ under 2, or under 5 if that zero is sharp. The strongest peak of energy loss can lie far higher. Over 8 eV ε₁ often grazes zero, so the plasmon can be many eV wide, and another zero could have counted. Its energy hasn't been tested against measurement."], "structure": {"cell": {"a": 6.613, "b": 3.444, "c": 8.162}, "sites": [["Ti", "4c", 0.0363, 0.25, 0.1688], ["Nb", "4c", 0.1436, 0.25, 0.5614], ["P", "4c", 0.2533, 0.25, 0.8566]], "relaxed_in": "r²SCAN", "starting_structure": "a calculated one from the Open Quantum Materials Database"}, "values": {"unscreened_plasma_energy_of_free_electrons_eV": 3.23, "least_unscreened_plasma_energy_over_polarisations_eV": 2.92, "polarisation_of_plasmon_and_onset": "along a", "lowest_plasmon_eV": 20.51, "interband_onset_eV": null, "reflectance_percent": {"450 nm": 50, "550 nm": 55, "633 nm": 57, "650 nm": 57}, "permittivity_at_633_nm": {"ε1": 2.6, "ε2": 27}, "interband_ε2": {"0.5 eV": 64, "0.75 eV": 43, "1 eV": 34, "1.25 eV": 29, "1.5 eV": 29, "2 eV": 26, "3 eV": 16, "5 eV": 10}, "colour_CIELAB": {"L*": 79, "a*": -1, "b*": 5, "C*": 5}, "sunlight_absorbed_by_an_opaque_piece_percent": 43, "daylight_through_a_10_nm_film_percent": 19, "width_of_hyperbolic_range_eV": 0.0, "absorption_of_a_small_sphere_in_water_um2_per_um3": {"400 to 700 nm": 13, "700 to 1350 nm": 4.3}, "mean_interband_ε2_from_800_to_2500_nm": 37}, "ground_state": {"method": "r²SCAN", "program": "dft", "energy_above_hull_meV_per_atom": 40, "magnetic_order": "none"}, "notes_on_the_results": {"notes": ["The free electrons' plasma energy is 3.23 eV (3.4 along a, 2.9 along b and 3.3 along c). The plasmon is given for light polarised along a, where the crystal conducts best. That polarisation's ε₁ first rises through zero at 1.19 eV, but with an ε₂ of 30 that is too damped to count as a plasmon. The lowest zero that is sharp, or has little loss, is the plasmon at 20.51 eV.", "For light polarised along a, the ε₂ of the transitions between bands is already over 1 at 0.3 eV, the lowest energy that is looked at, so no onset is given. A clear window, in which it stays under 1 just above the plasmon, is looked for only where the plasmon lies under 5 eV.", "The absorption of a small sphere of it in water has no strong, clear peak between 0.5 and 5 eV, but rises to 44 μm² per μm³ by 5 eV. The sphere's plasmon needs ε₁ near −3.5 and a small ε₂.", "From 3.84 eV to 4.86 eV, ε₁ is negative for one polarisation and positive for another, and that is the widest of several such stretches. But to count as hyperbolic it has to be larger in size than ε₂ in both, and no such range is 0.05 eV wide. Within that stretch it comes nearest at 4.41 eV, where ε is −0.99 + 9.7i along a, −0.04 + 12i along b and 0.97 + 9.9i along c.", "The remaining notes are on the crystal's structure and ground state.", "The crystal lies 40 meV per atom above another structure of this formula, one built by analogy with a form of UTiP, in space group Pnma too but with its atoms arranged differently."]}, "run_times": {"this_property": ["r²SCAN single point with independent-particle optics (12 atoms, 320 k-points, 160-point k-mesh for the optics, 161 bands, k·p interpolation between the k-points): 91 s on 4 vCPUs (AMD EPYC)."]}}